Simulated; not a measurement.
{"formula": "Li3Nd2PmSe6", "space_group": "C2/m", "property": "Bader charges", "method": {"name": "r²SCAN, with Bader's analysis of the density", "program": "our DFT code", "known_error": "In our tests on ten compounds of lanthanides with 4f in the core, our DFT code's charge on the lanthanide was 0.03 to 0.08 e higher than VASP's, and no other element's differed by more."}, "notes": ["A Bader charge is not an oxidation state: in a salt it's usually smaller, and in an alloy it also counts how the atoms share the space.", "Our own script averages the atoms' charges, and gives any maximum of the density on a bond between two like atoms of a non-metal or metalloid to those atoms.", "The remaining notes are on the crystal's structure and ground state.", "Nd and Pm are calculated as trivalent, with their 4f electrons held in the core, so those moments and levels are left out. Their PAW files are pslibrary's, regenerated with an added f projector that was set by agreement with VASP.", "The gap in r²SCAN is typically 20 to 30% too narrow, by our tests."], "values": {"mean_charges_e": {"Li": 0.91, "Nd": 1.87, "Pm": 1.87, "Se": -1.39}, "mean_basin_volumes_Å3": {"Li": 4.2, "Nd": 19.6, "Pm": 19.0, "Se": 37.9}}, "structure": {"cell": {"a": 7.258, "b": 12.572, "c": 6.968, "beta": 110.31}, "sites": [["Li", "2a", 0, 0, 0], ["Li", "4g", 0, 0.3344, 0], ["Nd", "4h", 0, 0.1668, 0.5], ["Pm", "2d", 0, 0.5, 0.5], ["Se", "4i", 0.2542, 0, 0.7573], ["Se", "8j", 0.2483, 0.1658, 0.2423]], "relaxed_in": "r²SCAN", "starting_structure": "a calculated one from the Alexandria database"}, "ground_state": {"method": "r²SCAN", "program": "our DFT code", "energy_above_hull_meV_per_atom": 0, "magnetic_order_without_4f_moments": "none"}, "run_times": {"this_property": ["Our DFT code, r²SCAN single point with Bader charges (12 atoms, 135 k-points): 16 s on 4 vCPUs (AMD EPYC)."]}}